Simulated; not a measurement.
{"formula": "Ag2Au9Zn", "space_group": "P4/mmm", "property": "Bader charges", "method": {"name": "r²SCAN, with Bader's analysis of the density", "program": "our DFT code", "known_error": "In our tests on over 100 crystals, our DFT code's and VASP's mean charges of an element differed by 0.01 e in the median, and by about 0.3 e at most, in perchlorates, where our DFT code's match a calculation with all the electrons."}, "notes": ["Sites are numbered by element in the order of the structure's list, and are given only where an element's atoms differ by 0.05 e or more.", "A Bader charge is not an oxidation state: in a salt it's usually smaller, and in an alloy it also counts how the atoms share the space.", "Our own script averages the atoms' charges, and gives any maximum of the density on a bond between two like atoms of a non-metal or metalloid to those atoms.", "Electrons between the atoms, as in an electride, count as an atom's unless the density has a maximum there.", "The values leave out spin–orbit coupling."], "values": {"mean_charges_e": {"Ag": 0.29, "Au": -0.14, "Zn": 0.72}, "charges_of_unlike_sites_e": {"Au1": -0.2, "Au2": -0.1, "Au3": -0.11, "Au4": -0.17}, "mean_basin_volumes_Å3": {"Ag": 15.2, "Au": 18.2, "Zn": 11.5}}, "structure": {"cell": {"a": 4.107, "c": 12.209}, "sites": [["Ag", "2g", 0, 0, 0.3315], ["Au", "1c", 0.5, 0.5, 0], ["Au", "2e", 0, 0.5, 0.5], ["Au", "2h", 0.5, 0.5, 0.3309], ["Au", "4i", 0, 0.5, 0.1611], ["Zn", "1a", 0, 0, 0]], "relaxed_in": "r²SCAN", "starting_structure": "a calculated one from the Alexandria database"}, "ground_state": {"method": "r²SCAN", "program": "our DFT code", "energy_above_hull_meV_per_atom": 8, "magnetic_order": "none"}, "run_times": {"this_property": ["Our DFT code, r²SCAN single point with Bader charges (12 atoms, 432 k-points): 36 s on 4 vCPUs (AMD EPYC)."]}}